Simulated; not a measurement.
{"step": "NHNH* → NHN* + H*", "face": "Ru(0001)", "about": "Part of a network of reactions for the thermal atomic layer deposition of Ru on itself. The slab was cut from the crystal at rev-vdW-DF2's lattice (a = 2.711, c = 4.276 Å), and is 6.4 Å thick, with its lowest 50% of atoms held. In rev-vdW-DF2's tests of this slab with Cl, CO and an adatom, a finer k-mesh than the energies' moved an energy of adsorption by up to 0.01 eV (0.5%), a wider cell (where the site was the same) by 0.01 eV (0.6%), and more held layers by 0.07 eV (3.3%), where the percentages are of those energies' mean size.", "method": "Plane-wave PAW DFT in our DFT code. rev-vdW-DF2 made the structures and vibrations, from starts that learned potentials proposed, and r²SCAN+rVV10, optB88-vdW and RPBE are single points on those structures. optB88-vdW is close kin to rev-vdW-DF2, so their agreement shows little, and RPBE has no dispersion, so it binds large fragments too weakly. A star marks what is adsorbed. Each fragment is alone in its cell on a clean face, where a film that grows is crowded and rough. Energies are electronic, with no zero-point energy unless they say so. The slab is Ru64, with its lowest 32 atoms held, in a cell of 1.02 nm² by 22.5 Å, with a dipole correction. Its k-mesh is 2×2 shifted for structures and 3×3 shifted for energies, which are extrapolated from a Gaussian smearing of 0.2 eV. Each energy had a search for lower electronic states. rev-vdW-DF2's also tested for a magnet, and the other methods have spin only where it found one. Wavenumbers are with the slab held still, so by the reduced mass the stretch of a bond to one of its atoms is too low, by up to about half where that atom is much the lighter. Reactants and products are each at their lowest found, and apart, from runs that aren't among those timed here. Free molecules and solids were relaxed in rev-vdW-DF2 too, in cells and meshes of their own, and each method has one cutoff for them and the slab. Atoms count as bonded within 1.22 times the sum of their covalent radii plus 0.1 Å, and hollows of different stacking aren't told apart.", "search": "The learned potential PET-MAD began 18 scans and 40 guesses with the bonds half made, and refined the lowest, which it also tried at 24 other places. Another learned potential climbed from 32 copies of the lowest tops. DFT tried 3 of the lowest paths, and a lower one may exist. Moves between sites and conformers are taken to be faster than the step. One calculator jumped between all these structures, which is the likely cause of any warning on its trajectory's energy.", "known_errors": ["Against 15 barriers of small molecules on Ru, Rh, Ir and NiAl, derived from measurements (three are those of functionals that match molecular beams, one of them RPBE), the mean absolute error was 0.41 eV (46% of the mean size) in rev-vdW-DF2, 0.50 (55%) in r²SCAN+rVV10, 0.35 (39%) in optB88-vdW and 0.16 (18%) in RPBE. On average rev-vdW-DF2 put the 7 from the gas 0.56 eV (77%) too low, the 5 splittings on the surface 0.29 eV (31%) too low and the 3 recombinations 0.28 eV (22%) too high. In rev-vdW-DF2, 29 differences between them of over 0.2 eV (0.87 on average) were 58% off, and 86% had the right sign. So rev-vdW-DF2 missed our pass mark (0.2 eV and 25%, with differences under 50% off and 85% right in sign). RPBE met it. Trends between faces are barely tested. No measured case had a halogen, a precursor or a large ligand, or was on Mo or a silicide.", "A random 162 steps were searched again on PET-MAD alone, about three times as hard and from another seed. In rev-vdW-DF2 its top was over 0.1 eV lower (about 14% of a typical barrier) in 24, and that much higher in 11. Only 10 of the lower ones were converged saddles that lead to the products, and those were at most 0.5 eV lower.", "As a test of the program alone, VASP made r²SCAN+rVV10 single points on the same structures for 1099 steps of smaller fragments without spin. Its barriers differed from our DFT code's by a mean 0.004 eV (0.6% of their mean size), and by at most 0.03."], "outcome": "The top is a saddle that was converged on DFT's forces, with a negative curvature along its mode. DFT relaxations from its two sides gave the structures before and after it. Those could stop at 0.05 eV/Å, so either may be a shelf and no true minimum.", "top_above_the_reactants_eV": {"rev-vdW-DF2": 1.04, "r²SCAN+rVV10": 1.08, "optB88-vdW": 1.08, "RPBE": 1.03, "range": "0.05 eV, 5% of their mean size (0.04 eV without RPBE)"}, "top_above_the_free_molecule_eV": {"rev-vdW-DF2": -1.58, "r²SCAN+rVV10": -1.79, "optB88-vdW": -1.43, "RPBE": -0.61, "range": "1.18 eV, 87% of their mean size (0.36 eV without RPBE)", "signs": "agree"}, "reaction_energy_eV": {"rev-vdW-DF2": -0.15, "r²SCAN+rVV10": -0.22, "optB88-vdW": -0.13, "RPBE": -0.17, "range": "0.09 eV, 54% of their mean size (0.09 eV without RPBE)", "signs": "agree"}, "rates": {"about": "By transition-state theory, at kT/h over the highest in free energy of the top and the two sides, with no tunnelling, diffusion or count of equivalent paths. Where two fragments meet, a constant is per site, and is to be multiplied by both coverages. The adsorbate's atoms vibrate harmonically on a rigid slab, with imaginary modes and those under 50 cm⁻¹ raised to that, which understates the entropy of what is loosely bound.", "°C": [200, 300, 400], "forward": {"rev-vdW-DF2_zero_point_change_to_the_top_eV": -0.2, "rev-vdW-DF2_prefactor_over_the_top_at_300_°C_per_s": "1.1e+13", "log10_rate_constant_per_s": {"rev-vdW-DF2": [4.1, 5.7, 6.9], "r²SCAN+rVV10": [3.6, 5.3, 6.6], "optB88-vdW": [3.7, 5.4, 6.6], "RPBE": [4.1, 5.8, 6.9], "range": [0.5, 0.5, 0.3], "range_without_RPBE": [0.5, 0.4, 0.3]}}, "backward": {"rev-vdW-DF2_zero_point_change_to_the_top_eV": -0.04, "rev-vdW-DF2_prefactor_over_the_top_at_300_°C_per_s": "8.4e+12", "log10_rate_constant_per_s": {"rev-vdW-DF2": [0.6, 2.8, 4.4], "r²SCAN+rVV10": [-0.5, 1.9, 3.5], "optB88-vdW": [0.5, 2.7, 4.3], "RPBE": [0.4, 2.7, 4.2], "range": [1.1, 0.9, 0.9], "range_without_RPBE": [1.1, 0.9, 0.9]}}, "from_the_gas": {"about": "Of an ideal gas that is trapped at every collision, and then either leaves or takes this step, on 15 sites a nm².", "collisions_per_site_and_s_at_10_Pa": [15000.0, 13000.0, 12000.0], "log10_chance_per_collision": {"rev-vdW-DF2": [0.0, 0.0, 0.0], "r²SCAN+rVV10": [0.0, 0.0, 0.0], "optB88-vdW": [0.0, 0.0, 0.0], "RPBE": [0.0, 0.0, 0.0], "range": [0.0, 0.0, 0.0], "range_without_RPBE": [0.0, 0.0, 0.0]}}}, "in_rev-vdW-DF2": {"apart": {"NHNH*": "N to 2 Ru (×2)", "H*": "H to 3 Ru", "NHN*": "N to 3 Ru; N to 1 Ru"}, "along_the_path": {"before": {"eV_against_the_top_on_the_structures_mesh": -1.05, "parting_N1–H2_Å": 1.03, "bonded": "N to 2 Ru (×2)"}, "top": {"eV_against_the_top_on_the_structures_mesh": 0.0, "parting_N1–H2_Å": 1.46, "bonded": "N to 2 Ru (×2); H to 1 Ru"}, "after": {"eV_against_the_top_on_the_structures_mesh": -0.85, "parting_N1–H2_Å": 2.56, "bonded": "N to 2 Ru (×2); H to 2 Ru"}}, "at_the_top": {"bonds_to_the_slab_Å": {"N1–Ru(s)": [2.04, 2.2], "H2–Ru(s)": [1.82], "N3–Ru(s)": [2.06, 2.17]}, "own_bonds_Å": {"N1–N3": 1.36, "N3–H4": 1.03}, "bader_charge_e": -0.64, "bader_charges_e": {"N1": -0.46, "H2": 0.05, "N3": -0.64, "H4": 0.4}, "work_function_eV": {"clean": 5.3, "with_it": 4.95}, "d_band_centre_of_the_bonded_atoms_when_clean_eV": -1.46, "largest_move_of_a_slab_atom_Å": 0.12, "wavenumbers_cm-1": "1195i 233 248 319 422 481 638 685 1011 1238 1280 3297", "structure_Å": "N1 0.00 0.00 1.70; H2 0.94 -1.10 1.48; N3 0.66 1.19 1.69; H4 1.24 1.35 2.53; Ru(s) -1.21 -0.08 0.07; Ru(s) 1.53 -0.04 0.12; Ru(s) 0.18 2.34 0.05"}}, "notes": ["No barrier was sought between the gas and its adsorbed state."], "run_times": ["a search for a fragment's poses with the learned potential PET-MAD (68 atoms): 156 s on 16 vCPUs (AMD EPYC).", "a search for a step's saddles with the learned potential PET-MAD (68 atoms): 474 s on 16 vCPUs (AMD EPYC).", "rev-vdW-DF2 search for a saddle and its ends in our DFT code, with the learned potential PET-MAD choosing the steps (68 atoms): 935 s on 16 vCPUs (AMD EPYC).", "rev-vdW-DF2 relaxation of a slab in our DFT code (64 atoms): 29 s on 16 vCPUs (AMD EPYC).", "rev-vdW-DF2 single point on a slab in our DFT code, with a search for lower electronic states, 3 runs (64 to 68 atoms): 16 to 325 s each on 16 vCPUs (AMD EPYC).", "r²SCAN+rVV10 single point on a slab in our DFT code, with a search for lower electronic states, 2 runs (64 to 68 atoms): 130 to 167 s each on 16 vCPUs (AMD EPYC).", "optB88-vdW single point on a slab in our DFT code, with a search for lower electronic states, 2 runs (64 to 68 atoms): 32 to 40 s each on 16 vCPUs (AMD EPYC).", "RPBE single point on a slab in our DFT code, with a search for lower electronic states, 2 runs (64 to 68 atoms): 24 to 49 s each on 16 vCPUs (AMD EPYC).", "searches for saddles and their ends with a learned potential, and not DFT (68 atoms): 13 s on one shared H100.", "rev-vdW-DF2 force constants of an adsorbate by finite differences in our DFT code (68 atoms): 371 s on 16 vCPUs (AMD EPYC)."]}